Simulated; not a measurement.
{"material": "amorphous SiO₂/largely crystalline HfO₂ with an oxide layer of 75% Th and 25% Ba", "family": "dipole layers between amorphous silica and largely crystalline hafnia", "design": {"dopant": "Th", "codopant": "Ba", "share": 25}, "added_cations_1e14_per_cm2": {"Ba": 1.81, "Th": 5.44}, "method": "Learned potentials made this structure. NEP89 quenched the two films, and PET-MAD relaxed them, and then, with every mass set to 25 u, melted the middle of the stack at 5000 K, held it at 3200 K for 4.5 ps, cooled it to 1400 K in 9 ps and then to 100 K, and relaxed it. r²SCAN at 500 eV (PAW, Γ point, dipole correction) then relaxed it for up to 12 steps, towards 0.12 eV/Å. Atoms tagged 0 stayed where the potentials put them, and those tagged 2 moved as one body. The undoped stacks' and crystalline oxides' values were calculated beforehand in the DFT code, with the same PAW files. A threshold shift is the vacuum step of a blank, which is the same stack with a layer of HfO₂, less this stack's.", "check_against_measurements": "This method missed its check: for six elements, differences between mean shifts were 0.32 V off, where 0.25 was allowed and predicting no change gives 0.44. That supports a large change's direction, and not its size. The other quantities are unchecked. No measured shift was compared for Ba. No measured shift was compared for Th.", "limits": "There is no silicon channel, gate metal or fixed charge, and the layer was put at the interface by hand. The potentials have no explicit long-range electrostatics. PET-MAD's energies favour large dipoles more than r²SCAN's do, so it probably exaggerates differences between layers. The slab's free faces can set its gap. The melt's height is fixed by an assumed volume for each oxide, which the added thickness mostly repeats.", "note": "This is one small glass. Its step scatters from glass to glass by 0.6 to 1.2 V, depending on the layer, so only the mean of many is a prediction. A state's shares are as the DFT code divides it among the atoms, and another division would give other shares.", "zero_of_the_shifts": "The blank only adds HfO₂ to HfO₂, which should shift nothing, yet its vacuum step lies 0.26 ± 0.05 V from that of the stack with no layer, for an unknown cause. So the zero of these shifts is unsure by about that much, and those from the blank were mostly more negative than the measured ones.", "threshold_shift_of_all_cells_V": {"mean": -0.793, "standard_error": 0.072, "cells": 128, "mean_from_the_stack_with_no_layer": -0.529}, "r2SCAN": {"vacuum_step_hafnia_less_silica_eV": -1.168, "slab_gap_eV": 3.678, "highest_filled_state_shares": {"O": 0.93, "Si": 0.06, "Hf": 0.0, "Th": 0.0, "Ba": 0.01}, "lowest_empty_state_shares": {"O": 0.39, "Si": 0.0, "Hf": 0.61, "Th": 0.0, "Ba": 0.0}, "threshold_shift_V": -0.127, "largest_force_left_eV_per_angstrom": 0.738, "dopants": {"Ba": {"effective_coordination_number": 7.37, "oxygen_bond_angstrom": 2.813, "share_of_its_oxygens_on_Si": 0.81, "share_of_its_oxygens_on_Hf": 0.38}, "Th": {"effective_coordination_number": 5.95, "oxygen_bond_angstrom": 2.342, "share_of_its_oxygens_on_Si": 0.37, "share_of_its_oxygens_on_Hf": 0.77}}, "Si_O_Si_bridges": 41, "oxygens_on_one_Si": 14, "O_O_bonds": 0}, "structure_from_the_learned_potentials": {"cell_angstrom": [10.5, 10.5, 30.0], "elements": "O O Si O O O O Si O O O Si O O O Si O Si Si O O O O O O O Si O Si Si O O O Si O O Si O Si O Si O O O O Si O O Si O Si O O O O Si O O Si O O Si Si O O Si Si O Si Si O O O O Hf O O O O O O O O O Hf Hf O Hf Hf O O Hf O Hf O O O Hf O Hf Hf O O O O O O Hf Hf O O O Hf Hf O O Hf O Hf O O Hf O O O Hf O O O O Hf Hf O Hf O O O Hf O O O O Hf Hf Th O O O O O O Th Ba O Th O O Th O O O Th O Ba O Th", "tags": "1000100110000110010010110010011010101111100110011111001110000100111100112212111222122212111221121121212122212211121212112222122111122211211121211111111111111111111111", "positions_angstrom": [[6.362, 9.066, 10.105], [10.329, 9.98, 5.669], [3.38, 1.358, 6.372], [6.757, 5.049, 8.566], [0.599, 9.293, 10.201], [6.169, 8.656, 5.868], [4.841, 9.188, 8.051], [3.488, 8.7, 12.282], [4.231, 1.36, 14.124], [3.032, 5.545, 5.444], [8.821, 7.913, 5.745], [7.364, 7.682, 6.412], [7.902, 3.769, 6.597], [8.302, 7.66, 10.586], [3.775, 2.206, 10.951], [0.332, 0.782, 6.487], [10.494, 8.426, 7.777], [4.26, 2.07, 9.402], [10.331, 9.633, 8.866], [9.469, 2.91, 8.593], [8.917, 4.599, 10.726], [4.723, 3.605, 9.193], [3.874, 3.922, 13.562], [5.351, 0.842, 9.553], [10.488, 4.592, 6.889], [1.016, 7.548, 5.478], [9.988, 3.628, 9.954], [3.54, 8.05, 6.106], [9.413, 3.357, 7.032], [2.749, 9.721, 15.264], [7.083, 6.971, 17.076], [0.295, 0.471, 8.091], [10.39, 2.479, 11.0], [10.304, 8.426, 6.147], [3.426, 9.423, 13.77], [1.853, 0.997, 6.051], [0.529, 9.213, 11.814], [7.564, 8.958, 13.069], [7.905, 9.312, 14.7], [8.302, 7.749, 15.028], [0.188, 1.85, 12.508], [9.912, 2.078, 6.165], [6.963, 6.157, 6.108], [4.389, 6.106, 9.704], [0.78, 4.59, 9.41], [3.625, 4.202, 6.21], [1.872, 6.428, 7.609], [4.239, 7.318, 12.501], [7.709, 8.586, 9.406], [3.966, 9.492, 10.884], [5.477, 4.992, 9.572], [0.284, 0.201, 12.369], [3.558, 1.579, 7.979], [3.666, 2.724, 5.52], [9.647, 2.323, 13.639], [5.007, 9.744, 9.611], [0.904, 1.641, 18.492], [4.324, 0.111, 5.905], [2.386, 6.914, 6.125], [5.187, 4.408, 6.577], [7.48, 7.823, 8.012], [8.388, 7.809, 12.208], [4.714, 9.126, 6.45], [2.556, 3.998, 7.433], [9.948, 8.173, 12.435], [8.54, 6.877, 16.385], [7.694, 4.878, 11.776], [1.639, 2.408, 12.883], [6.7, 4.818, 6.954], [1.29, 4.928, 7.845], [7.92, 6.286, 12.606], [8.743, 9.811, 9.182], [6.574, 5.587, 24.492], [1.323, 8.341, 22.731], [4.761, 4.264, 16.78], [1.315, 5.614, 22.54], [8.378, 4.474, 18.844], [3.059, 1.674, 20.281], [10.11, 4.344, 20.834], [4.827, 8.343, 22.72], [4.826, 0.368, 22.535], [6.574, 0.337, 24.487], [6.569, 9.734, 15.556], [3.071, 5.589, 24.486], [10.076, 9.461, 23.029], [8.322, 1.624, 24.124], [3.044, 4.447, 20.891], [8.322, 6.873, 24.122], [1.369, 0.638, 20.315], [10.27, 6.843, 20.678], [1.137, 9.668, 18.791], [4.823, 1.626, 24.118], [4.822, 3.092, 22.729], [4.691, 0.632, 20.483], [6.238, 1.908, 20.468], [10.073, 8.026, 24.556], [1.934, 8.479, 15.949], [8.441, 0.504, 20.448], [6.571, 8.028, 24.544], [4.646, 5.614, 20.408], [4.823, 6.878, 24.113], [8.33, 1.926, 19.033], [6.571, 2.778, 24.553], [6.717, 9.78, 20.767], [1.319, 3.089, 22.729], [10.07, 5.584, 24.492], [8.329, 8.338, 22.731], [10.097, 8.278, 19.269], [10.068, 4.208, 23.022], [10.07, 2.776, 24.549], [6.61, 4.733, 20.83], [0.918, 4.586, 18.545], [8.508, 5.68, 20.469], [3.07, 4.209, 23.022], [10.025, 9.649, 20.885], [3.077, 8.028, 24.543], [2.558, 2.663, 14.605], [10.077, 0.336, 24.501], [10.066, 3.055, 19.037], [5.184, 7.255, 19.263], [3.071, 2.777, 24.549], [3.076, 9.46, 23.018], [8.329, 0.362, 22.544], [4.824, 5.613, 22.536], [8.13, 7.443, 19.652], [1.322, 1.624, 24.121], [3.078, 0.336, 24.486], [6.65, 1.865, 14.547], [1.475, 4.139, 15.402], [8.774, 9.883, 18.643], [6.748, 3.213, 19.09], [6.573, 4.209, 23.023], [8.32, 3.085, 22.729], [1.32, 6.875, 24.12], [3.518, 5.851, 16.677], [10.177, 1.73, 20.683], [8.321, 5.612, 22.54], [1.392, 5.632, 20.312], [5.051, 4.413, 18.769], [3.05, 9.649, 20.802], [1.319, 0.366, 22.54], [3.024, 6.889, 20.44], [6.58, 9.461, 23.018], [5.319, 1.076, 15.849], [6.716, 8.714, 18.497], [3.825, 2.591, 16.297], [4.008, 10.0, 16.265], [9.692, 7.614, 17.295], [9.113, 10.268, 15.147], [1.795, 0.608, 15.299], [7.451, 3.772, 12.914], [1.182, 5.908, 16.617], [2.747, 5.482, 11.446], [1.893, 8.392, 12.092], [5.3, 2.583, 12.657], [6.227, 4.672, 15.562], [6.22, 4.73, 11.052], [3.168, 8.447, 18.774], [1.304, 7.082, 18.671], [6.196, 2.436, 17.273], [9.584, 2.451, 16.799], [8.264, 3.351, 15.135], [9.242, 5.474, 15.948], [5.366, 7.134, 14.768], [4.859, 10.096, 18.772], [10.477, 0.414, 16.792]]}, "structure_after_r2SCAN": {"cell_angstrom": [10.5, 10.5, 30.0], "elements": "O O Si O O O O Si O O O Si O O O Si O Si Si O O O O O O O Si O Si Si O O O Si O O Si O Si O Si O O O O Si O O Si O Si O O O O Si O O Si O O Si Si O O Si Si O Si Si O O O O Hf O O O O O O O O O Hf Hf O Hf Hf O O Hf O Hf O O O Hf O Hf Hf O O O O O O Hf Hf O O O Hf Hf O O Hf O Hf O O Hf O O O Hf O O O O Hf Hf O Hf O O O Hf O O O O Hf Hf Th O O O O O O Th Ba O Th O O Th O O O Th O Ba O Th", "tags": "1000100110000110010010110010011010101111100110011111001110000100111100112212111222122212111221121121212122212211121212112222122111122211211121211111111111111111111111", "positions_angstrom": [[6.437, 9.1, 10.116], [10.329, 9.98, 5.669], [3.38, 1.358, 6.372], [6.757, 5.049, 8.566], [0.741, 9.299, 10.116], [6.169, 8.656, 5.868], [4.841, 9.188, 8.051], [3.585, 8.28, 12.094], [4.643, 0.876, 13.96], [3.032, 5.545, 5.444], [8.821, 7.913, 5.745], [7.364, 7.682, 6.412], [7.902, 3.769, 6.597], [8.297, 7.492, 10.494], [3.655, 2.159, 10.888], [0.332, 0.782, 6.487], [10.494, 8.426, 7.777], [4.231, 2.06, 9.398], [10.331, 9.633, 8.866], [9.469, 2.91, 8.593], [8.969, 4.502, 10.705], [4.723, 3.605, 9.193], [4.422, 3.349, 13.282], [5.314, 0.802, 9.637], [10.488, 4.592, 6.889], [1.016, 7.548, 5.478], [10.07, 3.604, 9.926], [3.54, 8.05, 6.106], [9.413, 3.357, 7.032], [3.19, 9.301, 14.909], [7.677, 6.649, 16.587], [0.295, 0.471, 8.091], [10.685, 2.504, 10.915], [10.304, 8.426, 6.147], [4.031, 8.991, 13.529], [1.853, 0.997, 6.051], [0.65, 9.203, 11.724], [7.671, 8.836, 12.931], [8.296, 9.163, 14.477], [8.924, 7.662, 14.644], [0.375, 1.824, 12.415], [9.912, 2.078, 6.165], [6.963, 6.157, 6.108], [4.383, 6.106, 9.605], [0.809, 4.593, 9.391], [3.625, 4.202, 6.21], [1.872, 6.428, 7.609], [4.075, 6.774, 12.297], [7.742, 8.54, 9.41], [4.01, 9.19, 10.773], [5.48, 5.017, 9.55], [0.393, 0.196, 12.259], [3.558, 1.579, 7.979], [3.666, 2.724, 5.52], [9.729, 2.3, 13.407], [5.035, 9.668, 9.596], [1.619, 1.442, 17.951], [4.324, 0.111, 5.905], [2.386, 6.914, 6.125], [5.187, 4.408, 6.577], [7.48, 7.823, 8.012], [8.51, 7.666, 12.094], [4.714, 9.126, 6.45], [2.556, 3.998, 7.433], [10.034, 8.135, 12.221], [9.115, 6.62, 15.886], [7.719, 4.763, 11.716], [1.78, 2.368, 12.972], [6.7, 4.818, 6.954], [1.29, 4.928, 7.845], [8.011, 6.161, 12.553], [8.776, 9.781, 9.272], [7.329, 5.337, 23.93], [2.078, 8.091, 22.17], [4.92, 4.098, 16.438], [2.07, 5.363, 21.978], [9.079, 4.267, 18.279], [3.814, 1.456, 19.714], [10.827, 4.105, 20.292], [5.582, 8.092, 22.158], [5.581, 0.117, 21.973], [7.329, 0.086, 23.926], [7.048, 9.385, 15.495], [3.826, 5.338, 23.924], [10.831, 9.21, 22.467], [9.077, 1.374, 23.562], [3.782, 4.227, 20.346], [9.077, 6.622, 23.56], [2.14, 0.415, 19.747], [10.993, 6.607, 20.183], [1.84, 9.446, 18.229], [5.578, 1.375, 23.556], [5.577, 2.841, 22.167], [5.445, 0.402, 19.901], [6.947, 1.726, 19.972], [10.828, 7.775, 23.994], [2.339, 8.007, 15.414], [9.188, 0.297, 19.923], [7.326, 7.778, 23.982], [5.357, 5.439, 19.878], [5.578, 6.627, 23.551], [9.043, 1.734, 18.55], [7.326, 2.528, 23.991], [7.44, 9.577, 20.211], [2.074, 2.838, 22.167], [10.826, 5.333, 23.93], [9.084, 8.087, 22.169], [10.814, 8.036, 18.784], [10.824, 3.957, 22.46], [10.825, 2.526, 23.987], [7.341, 4.529, 20.272], [1.633, 4.387, 18.033], [9.234, 5.452, 19.923], [3.825, 3.959, 22.46], [10.765, 9.414, 20.349], [3.832, 7.777, 23.981], [3.141, 2.229, 14.418], [10.832, 0.085, 23.939], [10.791, 2.864, 18.506], [5.888, 7.122, 18.781], [3.826, 2.527, 23.987], [3.831, 9.21, 22.456], [9.084, 0.112, 21.982], [5.58, 5.362, 21.974], [8.858, 7.227, 19.173], [2.077, 1.374, 23.559], [3.833, 0.086, 23.924], [7.008, 1.446, 14.3], [2.731, 4.026, 15.288], [9.505, 9.678, 18.118], [7.427, 3.028, 18.598], [7.328, 3.959, 22.461], [9.075, 2.834, 22.167], [2.075, 6.624, 23.558], [4.079, 5.956, 16.561], [10.934, 1.487, 20.144], [9.076, 5.362, 21.978], [2.126, 5.409, 19.789], [5.682, 4.176, 18.284], [3.838, 9.435, 20.204], [2.074, 0.116, 21.978], [3.72, 6.667, 19.888], [7.335, 9.21, 22.456], [5.785, 0.701, 15.776], [7.446, 8.482, 17.975], [4.347, 2.124, 16.177], [4.365, 9.51, 16.024], [10.276, 7.287, 16.849], [9.439, 10.215, 14.809], [2.257, 0.179, 14.922], [7.501, 3.581, 12.778], [1.737, 5.81, 16.143], [2.944, 4.614, 11.396], [1.962, 8.43, 12.189], [5.762, 1.95, 12.421], [6.395, 4.463, 15.288], [6.263, 4.744, 11.0], [3.863, 8.19, 18.142], [1.959, 6.888, 18.166], [6.959, 2.158, 16.813], [10.292, 2.371, 16.351], [8.45, 3.124, 15.011], [9.764, 5.24, 15.35], [5.707, 6.883, 14.378], [5.699, 10.07, 18.062], [10.926, 0.248, 16.412]]}, "run_times": ["melt and quench of 2 cells with the learned potential PET-MAD, 64 runs (166 atoms): 2,287 to 4,981 s each on 4 vCPUs (AMD EPYC, Intel Xeon).", "r²SCAN relaxation, 128 runs (166 atoms): 161 to 1,592 s each on 16 vCPUs (AMD EPYC, Intel Xeon).", "HSE06 single point, 4 runs (166 atoms): 442 to 631 s each on 16 vCPUs (AMD EPYC)."]}